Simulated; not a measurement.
{"formula": "MgNi2O4", "space_group": "I4_1/a", "property": "vacancy", "of": {"defect": "O vacancy", "charge": 0}, "method": {"name": "r²SCAN+U (U = 2.4 eV on Ni) supercell, relaxed in a fixed cell", "program": "dft", "known_error": ""}, "notes": ["It is in a ferromagnetic supercell of 84 atoms that repeats every 10.0 Å.", "With a U, the energy of elemental O has a shift that is fitted to measured formation enthalpies.", "Only the neutral defect was calculated, though in a crystal with a gap a charged one may cost less.", "The remaining notes are on the crystal's structure and ground state.", "In our tests on oxides, the gap in r²SCAN with a U missed measured ones by 0.5 eV on average, and was about as often too wide as too narrow.", "r²SCAN+U can choose the wrong magnetic order, or give one to a crystal that really has none."], "caution": "Some of these results are doubtful; see the notes after them.", "structure": {"origin_choice": 2, "cell": {"a": 5.871, "c": 8.061}, "sites": [["Mg", "4a", 0, 0.25, 0.125], ["Ni", "8d", 0, 0, 0.5], ["O", "16f", 0.0265, 0.0212, 0.7339]], "relaxed_in": "r²SCAN+U (U = 2.4 eV on Ni)", "starting_structure": "a calculated one from the Materials Project"}, "values": {"formation_energy_with_its_atom_put_in_its_element_eV": 2.46, "element_as": "O₂'s fitted energy", "change_of_net_moment_muB": 2.0}, "ground_state": {"method": "r²SCAN+U", "program": "dft", "energy_above_hull_meV_per_atom": 33, "magnetic_order": "ferromagnetic"}, "notes_on_the_results": {"notes": ["Relaxing moves the nearest atoms: 3 Ni by 0.09 Å outwards on average; 1 Mg by 1.06 Å outwards. The distances that shorten by 0.4 Å or more, to under 3.6 Å, are 1 Mg–Mg from 3.56 to 2.69 Å, 1 Mg–O from 3.32 to 2.27 Å, 4 Mg–Ni from 3.40 to 2.94 Å, 1 Mg–O from 3.43 to 2.29 Å, 1 Mg–O from 3.59 to 2.78 Å and 1 Mg–O from 4.23 to 3.56 Å.", "The crystal's gap in r²SCAN+U is 0.37 eV, and the vacancy leaves no level deep in it, and no free electrons or holes. Its filled levels lie in the valence band or near it, so any electrons that it frees lie that low, which doesn't rule out a deep donor.", "Taken as a simple anion's, the vacancy frees two electrons. A U can hold them on single atoms, so relaxations were started with them on chosen atoms, and with none chosen. In the lowest, they go partly to 2 Ni at 1.9 Å from the empty site. The moment within those atoms' spheres is 1.6 μB, against 1.0 in the crystal. Every start ended in that state. Other placements may be lower.", "One Ni lies 6.6 Å away, about as far as the supercell reaches, yet its bond to one O, which is 5.1 Å from the defect, goes from 2.11 to 2.29 Å. So the distortion may be that of the defect and its copies together, and a lone one's may differ. A learned potential (PET-OMat) gave DFT its first guess. It also pushed the atoms around this vacancy to look for other minima, and the lowest that it reached in that way led DFT to the same energy as another starting structure.", "The crystal lies above a mixture that has elemental O, so O's chemical potential in it may be above the element's, which would raise the energy by as much.", "The remaining notes are on the crystal's structure and ground state.", "Another structure of this formula, one from our own calculations in space group Imma, lies 30 meV per atom below the crystal."]}, "run_times": {"this_property": ["The learned potential PET-OMat, relaxations of a supercell with a vacancy (83 atoms, 1 defect position): 91 s on 16 vCPUs (AMD EPYC).", "r²SCAN+U relaxation in a fixed cell, 7 runs (18 k-points, spin-polarised): from 3.5 min (83 atoms, 7 steps) to 5.5 min (83 atoms, 10 steps) on 16 vCPUs (AMD EPYC), summing to 31 min.", "r²SCAN+U single point (14 atoms, 108 k-points, spin-polarised): 31 s on 4 vCPUs (AMD EPYC).", "r²SCAN+U single point, 2 runs (spin-polarised): 26 s (14 atoms, 384 k-points) and 5.5 min (83 atoms, 4×4×4 k-mesh) on 16 vCPUs (AMD EPYC).", "Together these used 10 vCPU-hours.", "Its runs, timed or not, include those on the perfect crystal, but not any shared ones behind its element's energy."]}}